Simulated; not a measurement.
{"property": "core-level binding energies and their shifts (XPS)", "surface": "Ge(100)-(2×1), with one OH and one H on each dimer, and every OH on the same side of the row", "species": "Si2H6 (disilane), after a reaction on the surface. It is split into H3OSi (with OH from the slab, bonded to the surface's Ge) and H4Si (with no bond to the surface). Within the adsorbate 1 Si–H and 1 Si–Si bonds opened and 1 Si–H bond formed. Within the slab 1 Ge–O bond opened.", "structure_from": "r²SCAN+rVV10 in our DFT code relaxed it, after a search with a learned potential. That search was for the whole adsorbate and met this product on the way, so other products may lie lower, and the barrier to it wasn't calculated. In that functional it lies at -1.47 eV from the clean slab and the free adsorbate.", "series": ["Core levels of the products of the adsorption of Si2H6 on the hydroxylated (100) faces of Si and Ge, changing the share of Ge", "Core levels of the products of the adsorption of Si2H6 on Ge(100), changing how the surface is ended"], "slab": "The slab was cut from the bulk crystal, with 7 atomic layers and an H-capped back. The lowest 2 layers and their H are held. The best arrangements from annealing with the learned potential PET-MAD-S were at most 0.01 eV lower in DFT. Here its cell has 56 Ge, 30 H, 4 O and 2 Si in all, on 1.28 nm², which makes 0.78 of the added species per nm².", "definition": "A binding energy is the energy that takes one electron out of that atom's core shell, with the other electrons relaxed and the nuclei held, as in the main line of an X-ray photoelectron spectrum (XPS). It counts from the clean face's vacuum level, with the substrate's own lines held where they are on the clean face, as spectra are aligned in practice. A measured spectrum counts from the sample's Fermi level, and so lies several eV lower, so it's the distances between the lines here, the substrate's included, that compare with one. A shift is this line less the other, so that a positive one is a higher binding energy. Its initial-state part is the change in the depth of the shell's Kohn–Sham level without a hole, and its final-state part is the rest, which is negative where the hole is better screened. Satellites, multiplets and vibrations are left out.", "method": "Plane-wave PAW DFT in VASP 6.6.1, in r²SCAN, HSE06 and PBEsol, all on that one structure, with a cutoff of 450 eV, real-space projectors, Gaussian smearing of 0.05 eV, a shifted 2×2 mesh, and the Coulomb kernel cut off across the vacuum. The PAW files are Ge_d, H, O and Si_GW. Each energy is the difference of two self-consistent total energies, with and without the hole (ΔSCF). The hole is spherical and has no spin, and the rest of the core is frozen. The runs have no spin. The electron leaves the slab. Our own classical correction turns the thin slab, with a hole in every cell, into a thick solid with one hole. It treats the hole as a charge in a layered dielectric (after Komsa and Pasquarello, Phys. Rev. Lett. 110, 095505, 2013), whose permittivity is the slab's own answer to a field in r²SCAN. With a hole the bands' fillings are held, with few or no empty bands, so VASP's warnings of too few bands and of their order are expected. The energy is minimised until a step gains under 3 meV, or for at most 16 steps (twice, if those still gain over 30), in PBEsol from the ground state's orbitals, and then in each other functional from the last one's. That aims at the state which grows out of the ground state, though where the hole pulls an empty level down, electrons can drift into it. Ge's 3d shell is in the valence, so a hole in its 3p shell stands in for one in 3d. HSE06 took one point of that mesh, plus r²SCAN's change from there to the whole mesh. Charges are Bader's, from critic2, and count the hole's own. They're only a rough guide to a shift, since a hole makes its atom's basin swell, and the border between two atoms of one element moves easily. So a species' gain of Bader electrons overstates what the hole draws from the slab, most of all where its atom is bonded to the surface. A bond here is a distance within about 0.4 Å of the sum of two covalent radii. For H that is 0.3 Å, so a line's fragment may be named without an H that bridges to the surface.", "scale": "The calculation gives only differences, so each functional is made to match one measured line of each element, which no shift depends on: Si 2p3/2 at 107.1 eV in SiH4 gas (our estimate from the 107.3 eV that Ozaki et al., 2016 give for Si 2p, which we take for the doublet's centre); Ge 3d5/2 at 36.85 eV in GeH4 gas (our estimate from the unresolved doublet's 36.9 eV in Perry and Jolly, 1973, on a later calibration); O 1s at 539.9 eV in H2O gas (as given by Ozaki et al., 2016).", "known_errors": "Our lab check was on bare and ended faces of Si, Ge, diamond and SiC, small organic molecules on Si and Ge, and bare III–V faces. r²SCAN missed 31 measured shifts between two lines of one element in one sample by 0.12 eV on average, or 25% of their mean size (HSE06 by 0.12 eV and PBEsol by 0.14 eV), and by 0.6 at most, and had the right sign in 24 of the 25 of 0.2 eV or more. It missed 6 distances between lines of unlike elements by 0.17 eV on average, or 0.06% (HSE06 by 0.16 eV and PBEsol by 0.24 eV), and by 0.3 at most. In a change of those from one species or surface to another it missed by 0.23 eV, or 25% of the changes' mean size. That met our own marks. It had no case like this one, with such a species on this sort of substrate, so these values' errors may be larger. On the molecules by which we chose the PAW files, r²SCAN's shifts differed on average from those of all-electron PySCF, whose whole core relaxes, by 0.18 eV for Si (7%; 6 molecules; 0.11 eV in the final-state part alone), 0.04 eV for Ge (1%; 5 molecules; 0.10 eV in the final-state part alone) and 0.03 eV for O (2%; 8 molecules; 0.05 eV in the final-state part alone). In tests on a few insulators and semiconductors, a line moved by 0.03 eV on average and 0.16 at most with the holes twice as far apart, at the same coverage (21 holes, in PBEsol); by 0.03 eV on average and 0.10 at most with a thicker slab (9 holes, in PBEsol); by 0.01 eV on average and 0.08 at most with a finer k-mesh (15 holes, in PBEsol); by 0.03 eV on average and 0.13 at most with a cutoff of 600 eV and exact projectors (9 holes, in r²SCAN). No shift of a surface species from a free molecule was checked against measurements, and such a one also has the error of the face's vacuum level. The lines are for this coverage, and include the field of the species in the other cells. In three PBEsol tests outside metals, a quarter of the coverage moved a line by 0.14 to 0.37 eV, or 14 to 27% of the species' change to the vacuum level. A line also depends on its structure: bonds 0.02 Å shorter moved one molecule's Hf 4f by 0.22 eV.", "substrate": {"about": "Its own lines are of a hole on one atom near the clean slab's middle, which is only 6 Å under its outermost atoms, moved by their initial-state shifts to the mean of that element's atoms there.", "binding_energy_eV": {"Ge 3d5/2": {"r²SCAN": 33.84, "HSE06": 33.95, "PBEsol": 33.87}}, "standard_deviation_of_those_atoms'_levels_in_r²SCAN_eV": {"Ge": 0.11}, "electronic_permittivity_in_the_slab's_middle_in_r²SCAN": 13.2, "change_of_the_vacuum_level_from_the_clean_face's_in_r²SCAN_eV": 0.1}, "lines": [{"line": "Si 2p3/2", "atom": "Si1", "which_is": "Si in SiH2, bonded to 2 H, and to O and Ge of the surface", "atoms_like_it_with_itself": 1, "bond_lengths_ang": {"H": [1.48, 1.48], "surface O": [1.67], "surface Ge": [2.39]}, "height_over_the_clean_face's_outermost_heavy_atom_ang": 0.5, "binding_energy_eV": {"r²SCAN": 105.62, "HSE06": 105.67, "PBEsol": 105.54}, "shifts": [{"from": "free Si2H6's Si bonded to 3 H and Si", "eV": {"r²SCAN": -0.96, "HSE06": -0.93, "PBEsol": -1.09}, "initial-state_part_in_r²SCAN_eV": 1.04, "final-state_part_in_r²SCAN_eV": -2.0}], "in_r²SCAN": {"bader_charge_without_and_with_the_hole_e": [2.3, 1.52], "species'_gain_of_bader_electrons_with_the_hole": 0.93, "correction_for_the_hole's_images_already_included_eV": 2.58}}, {"line": "Si 2p3/2", "atom": "Si2", "which_is": "Si in SiH4 (which has no bond to the surface), bonded to 4 H", "atoms_like_it_with_itself": 1, "bond_lengths_ang": {"H": [1.48, 1.48, 1.49, 1.49]}, "height_over_the_clean_face's_outermost_heavy_atom_ang": 2.0, "binding_energy_eV": {"r²SCAN": 105.4, "HSE06": 105.43, "PBEsol": 105.32}, "shifts": [{"from": "free Si2H6's Si bonded to 3 H and Si", "eV": {"r²SCAN": -1.18, "HSE06": -1.17, "PBEsol": -1.3}, "initial-state_part_in_r²SCAN_eV": -0.1, "final-state_part_in_r²SCAN_eV": -1.08}], "in_r²SCAN": {"bader_charge_without_and_with_the_hole_e": [2.59, 1.68], "species'_gain_of_bader_electrons_with_the_hole": 0.2, "correction_for_the_hole's_images_already_included_eV": 3.03}}, {"line": "Ge 3d5/2", "atom": "Ge3", "which_is": "surface Ge bonded to 3 Ge, and to Si of the species", "atoms_like_it_with_itself": 1, "bond_lengths_ang": {"Ge": [2.45, 2.45, 2.5], "species Si": [2.39]}, "height_over_the_clean_face's_outermost_heavy_atom_ang": -1.6, "binding_energy_eV": {"r²SCAN": 33.79, "HSE06": 33.9, "PBEsol": 33.82}, "shifts": [{"from": "the substrate's own line", "eV": {"r²SCAN": -0.06, "HSE06": -0.05, "PBEsol": -0.05}, "initial-state_part_in_r²SCAN_eV": -0.16, "final-state_part_in_r²SCAN_eV": 0.1}], "in_r²SCAN": {"bader_charge_without_and_with_the_hole_e": [-0.17, -0.63], "correction_for_the_hole's_images_already_included_eV": 2.33}}, {"line": "O 1s", "atom": "O4", "which_is": "surface O bonded to H, and to Si of the species", "atoms_like_it_with_itself": 1, "bond_lengths_ang": {"H": [0.96], "species Si": [1.67]}, "hydrogen_bonds": ["accepted from O, 1.94 Å from the H"], "height_over_the_clean_face's_outermost_heavy_atom_ang": 0.4, "binding_energy_eV": {"r²SCAN": 537.36, "HSE06": 537.32, "PBEsol": 537.28}, "in_r²SCAN": {"bader_charge_without_and_with_the_hole_e": [-1.45, -0.9], "correction_for_the_hole's_images_already_included_eV": 2.6}}], "agreement_of_the_functionals": {"shifts_whose_sign_they_agree_on": 2, "shifts_whose_sign_they_disagree_on": 0, "other_shifts_within_0.1_eV_of_zero_in_one_or_more": 1, "their_mean_span": "0.10 eV, or 13% of the shifts' mean size"}, "clean_face's_top_atoms'_binding_energies_in_r²SCAN_eV": ["O bonded to H and Ge, 0.0 Å deep: 536.06", "Ge bonded to O and 3 Ge, 1.7 Å deep: 34.35", "Ge bonded to H and 3 Ge, 1.6 Å deep: 33.93", "Ge bonded to 4 Ge, 2.9 Å deep: 33.77"], "structure": {"about": "In Å, with z along the outward normal. The atoms with lines are numbered, and the rest of the species and the slab's nearest atoms follow.", "cell_ang": [[11.313, 0.0, 0.0], [0.0, 11.313, 0.0], [0.0, 0.0, 24.0]], "atoms": ["Si1 0.00 0.00 0.00", "Si2 -0.54 -3.42 1.56", "Ge3 0.64 -0.99 -2.07", "O4 0.25 1.64 -0.10", "H -1.43 -0.27 0.27", "H 0.85 -0.46 1.12", "H -0.10 -2.98 0.21", "H 0.65 -3.42 2.44", "H -1.08 -4.80 1.49", "H -1.55 -2.49 2.10", "H -0.45 2.17 -0.49", "H 2.11 2.18 -0.27", "Ge -1.21 -1.96 -3.35", "Ge 1.60 0.83 -3.40", "Ge 2.41 -2.76 -2.09", "H -0.03 -6.04 -0.68", "O -2.78 -3.44 -0.48", "O 3.06 2.25 -0.43", "H 2.79 -3.14 -0.65", "H -3.50 -4.03 -0.23", "H -2.83 2.52 -0.67", "Ge -2.20 -3.86 -2.14", "Ge -0.40 -5.62 -2.11"]}, "run_times": ["the ground state of a slab in VASP, in PBEsol and then r²SCAN, with its answer to a field (92 atoms): 1,677 s on 16 vCPUs (AMD EPYC).", "the ground state of a slab in VASP, in PBEsol and then r²SCAN and then HSE06 (92 atoms): 2,039 s on 16 vCPUs (AMD EPYC).", "a core hole of a slab in VASP, in PBEsol and then r²SCAN, 4 runs (92 atoms): 653 to 803 s each on 16 vCPUs (AMD EPYC, Intel Xeon).", "a core hole of a slab in VASP, in PBEsol and then r²SCAN and then HSE06, 4 runs (92 atoms): 1,197 to 2,202 s each on 16 vCPUs (AMD EPYC)."]}